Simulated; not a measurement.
{"formula": "RbPaI2Br8", "space_group": "P-1", "property": "relaxed structure and formation energy", "method": {"name": "r²SCAN+rVV10", "program": "dft", "known_error": "On compounds of Pa to Cm in our tests, with or without rVV10, it missed over 50 measured formation enthalpies by 0.07 to 0.08 eV per atom and 147 volumes by 2.2% on average. Its competing phases and elements may have used any of our builds. Put on one zero, their energies agreed within 0.13 meV per atom in nine of ten, but about one magnetic run in fifty ended in another state."}, "notes": ["The values with spin–orbit coupling rest on a further run, with no atom moved. All the others leave it out. With Pa to Cm we haven't tested the coupling's effect on the formation energy against measurement, and it can differ much between functionals and between programs.", "The hull is built from a list of measured and predicted phases of these elements, in the same method. Most of those were relaxed by a learned potential and then loosely by DFT, which in a few left the potential's cell as it was.", "In our tests the cohesive energies of Th to Cm missed by up to 1 eV per atom.", "A label such as Br1 counts that element's sites, in the structure's order.", "Our list of phases has no other structure of this formula, so none was compared.", "Few compounds of Pa have been made, so a missing competing phase is likelier than usual.", "Protactinium has no stable isotope, so this crystal is radioactive.", "Where empty 5f levels set the gap, that in r²SCAN+rVV10 can be far narrower than a hybrid functional's, and we haven't tested it against measurement.", "With spin–orbit coupling a gap in r²SCAN+rVV10 is usually too narrow, so it needn't be nearer the real one than the gap without."], "caution": "Some of these results are doubtful; see the notes after them.", "structure": {"cell": {"a": 7.517, "b": 7.635, "c": 8.951, "alpha": 100.48, "beta": 88.5, "gamma": 117.35}, "sites": [["Rb", "1a", 0, 0, 0], ["Pa", "1b", 0, 0, 0.5], ["I", "2i", 0.6655, 0.4687, 0.8062], ["Br", "2i", 0.203, 0.8674, 0.6522], ["Br", "2i", -0.0953, 0.6848, 0.271], ["Br", "2i", 0.3415, 0.2186, 0.3593], ["Br", "2i", 0.3664, 0.782, 1.03]], "relaxed_in": "r²SCAN+rVV10", "before_relaxation": {"source": "a calculated one from the Alexandria database", "space_group": "P-1", "cell": {"a": 7.286, "b": 8.89, "c": 9.953, "alpha": 105.72, "beta": 90.81, "gamma": 107.3}, "sites": [["Rb", "1a", 0, 0, 0], ["Pa", "1b", 0, 0, 0.5], ["I", "2i", 0.4383, 0.5272, 0.7751], ["Br", "2i", 0.0773, 0.8047, 0.6454], ["Br", "2i", 0.1054, 0.822, 0.2652], ["Br", "2i", 0.3799, 0.2033, 0.5631], ["Br", "2i", 0.4901, 0.8034, 0.9669]]}}, "values": {"formation_energy_eV_per_atom": -1.145, "energy_above_hull_meV_per_atom": 29, "cohesive_energy_eV_per_atom": 3.02, "band_gap_eV": 1.63, "gap_is_direct": true, "least_direct_gap_eV": 1.63, "density_g_per_cm3": 4.49, "volume_Å3_per_atom": 37.31, "magnetic_order": "none", "formation_energy_with_spin_orbit_eV_per_atom": -1.153, "band_gap_with_spin_orbit_eV": 1.35, "least_direct_gap_with_spin_orbit_eV": 1.36, "dimensions_of_bonding": 3, "is_polar": false, "nearest_neighbours_Å": {"I–Br": 2.54, "Pa–Br": 2.68, "Rb–Br": 3.55}, "neighbours": {"Rb": "10 Br at 3.55 to 4.28 Å and 2 I at 3.75 Å", "Pa": "6 Br (2 at 2.68, 2 at 2.69 and 2 at 2.76 Å) [PaBr₆ octahedron]", "I": "2 Br at 2.54 and 3.05 Å (171° apart) and 1 Rb at 3.75 Å", "Br1 and Br2": "1 Pa at 2.68 to 2.69 Å and 1 Rb at 3.55 to 3.62 Å", "Br3": "1 Pa at 2.76 Å, 1 I at 3.05 Å and 1 Rb at 3.78 Å", "Br4": "1 I at 2.54 Å and 2 Rb at 3.85 and 4.28 Å"}, "lowest_mixture_of_other_formulas": [{"formula": "RbPaBr6", "space_group": "C2/m", "share_of_atoms": 0.667, "formation_energy_eV_per_atom": -1.726, "structure_is_from": "Alexandria"}, {"formula": "IBr", "space_group": "Cmcm", "share_of_atoms": 0.333, "formation_energy_eV_per_atom": -0.07, "structure_is_from": "the Materials Project"}], "energy_above_that_mixture_meV_per_atom": 29}, "notes_on_the_results": {"notes": ["DFT reaches this structure both by itself and after a learned potential has taken the relaxation's first steps. No distortion of lower symmetry was looked for, except any that an order of spins or orbitals brings, so the crystal may be unstable against one.", "The crystal's relaxation moved far from the starting structure.", "The crystal's strongest bonds, judged by their lengths, formed layers before its relaxation, and now form a three-dimensional network. A bond that joins them, Rb–Br, has shortened from 4.40 to 3.85 Å.", "The formation energy is relative to bcc Rb, tetragonal Pa, solid I₂ and solid Br₂.", "No moments survive from a start with parallel spins.", "The band gap is direct, at the zone-boundary point k = (0, 0, 0.5). The conduction bands are as low at the zone-boundary point k = (0, 0.5, −0.5), to within 0.01 eV. Here k is in the reciprocal axes of the conventional cell."]}, "run_times": {"relaxation_and_ground_state": ["The learned potential PET-MAD, first guess at the structure, which DFT may not use (12 atoms): 20 s on 4 vCPUs (AMD EPYC).", "r²SCAN+rVV10 single point, 2 runs (12 atoms, spin-polarised): 8 s (18 k-points) and 10 s (24 k-points) on 16 vCPUs.", "r²SCAN+rVV10 single point (12 atoms, 18 k-points): 15 s on 4 vCPUs (Intel Xeon).", "r²SCAN+rVV10 relaxation, 5 runs (12 atoms): from 7 s (3×3×3 k-mesh, 2 steps) to 35 s (24 k-points, 22 steps) on 16 vCPUs, summing to 87 s.", "r²SCAN+rVV10 single point with band energies, 2 runs (12 atoms, 3×3×3 k-mesh): 5 s (bands at 30 k-points) and 12 s (bands at 105 k-points) on 16 vCPUs (Intel Xeon).", "r²SCAN+rVV10+SOC single point with band energies, 2 runs (12 atoms, 18 k-points): 15 s (with a search for the band edges over many further k-points) and 22 s (bands at 13 k-points) on 16 vCPUs (Intel Xeon).", "Together these used 45 vCPU-minutes."]}}